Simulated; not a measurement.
{"formula": "EuI2F", "space_group": "P6_3/mmc", "property": "relaxed structure and formation energy", "method": {"name": "r²SCAN+rVV10", "program": "our DFT code", "known_error": "On layered crystals in our tests, it missed measured formation enthalpies by 0.08 eV per atom and volumes by 1.9% on average. Its competing phases and elements may have used any of our builds. Put on one zero, their energies agreed within 0.13 meV per atom in nine of ten, but about one magnetic run in fifty ended in another state."}, "notes": ["A learned potential took the relaxation's first steps, and DFT finished it. No distortion of lower symmetry was looked for, except any that an order of spins or orbitals brings, so the crystal may be unstable against one.", "The values with spin–orbit coupling rest on a further run, with no atom moved and the spins started along c. All the others leave it out. In our tests on six compounds, our DFT code and VASP differed by 0.01 eV per atom on average in the coupling's effect on the formation energy.", "The hull is built from a list of measured and predicted phases of these elements, in the same method. Most of those were relaxed by a learned potential and then loosely by DFT, which in a few left the potential's cell as it was.", "The states at the Fermi level are averaged over about 0.1 eV.", "Our list of phases has no other structure of this formula, so none was compared.", "r²SCAN puts Eu's filled 4f levels too high, which narrows the gap of a compound of divalent Eu or closes it, and its volume can be 5% too small. It also binds trivalent Eu too weakly, by about 0.6 eV for each Eu atom beyond its usual error, in our test against measurement.", "Without a U, r²SCAN+rVV10 can turn an insulating oxide or halide with moments into a metal."], "caution": "Some of these results are doubtful; see the notes after them.", "values": {"formation_energy_eV_per_atom": -2.31, "energy_above_hull_meV_per_atom": 55, "cohesive_energy_eV_per_atom": 3.86, "band_gap_eV": 0.0, "states_at_fermi_level_per_eV_per_atom": 1.26, "unenhanced_sommerfeld_coefficient_mJ_per_K2_per_mol_of_atoms": 2.97, "density_g_per_cm3": 5.98, "volume_Å3_per_atom": 29.51, "magnetic_order": "ferromagnetic", "kind_of_order_is_decided_in_this_method": true, "net_moment_μB_per_formula_unit": 6.09, "formation_energy_with_spin_orbit_eV_per_atom": -2.327, "band_gap_with_spin_orbit_eV": 0.0, "states_at_fermi_level_with_spin_orbit_per_eV_per_atom": 1.34, "dimensions_of_bonding": 2, "is_polar": false, "nearest_neighbours_Å": {"Eu–F": 2.37, "Eu–I": 3.31}, "neighbours": {"Eu": "3 F at 2.37 Å and 6 I at 3.31 Å [EuF₃I₆ tricapped trigonal prism]", "I": "3 Eu at 3.31 Å", "F": "3 Eu at 2.37 Å"}, "lowest_mixture_of_other_formulas": [{"formula": "Eu2I5", "space_group": "P2_1/m", "share_of_atoms": 0.525, "formation_energy_eV_per_atom": -1.647, "structure_is_by_analogy": true}, {"formula": "Eu2F5", "space_group": "Ibam", "share_of_atoms": 0.35, "formation_energy_eV_per_atom": -4.287, "structure_is_from": "our own calculations"}, {"formula": "I2", "share_of_atoms": 0.125}], "energy_above_that_mixture_meV_per_atom": 55}, "structure": {"cell": {"a": 4.106, "c": 16.169}, "sites": [["Eu", "2b", 0, 0, 0.25], ["I", "4f", "1/3", "2/3", 0.6068], ["F", "2c", "1/3", "2/3", 0.25]], "relaxed_in": "r²SCAN+rVV10", "before_relaxation": {"source": "a calculated one, made by putting other elements into a structure from the Materials Project or the Crystallography Open Database and relaxing it with the learned potential PET-OMat", "space_group": "P6_3/mmc", "cell": {"a": 4.188, "c": 17.827}, "sites": [["Eu", "2b", 0, 0, 0.25], ["I", "4f", "1/3", "2/3", 0.619], ["F", "2c", "1/3", "2/3", 0.25]]}}, "notes_on_the_results": {"notes": ["Through its 6 I and 3 F, Eu shares faces with 6 Eu.", "The strongest bonds, judged by their lengths, form layers, and the shortest contact between those is I–I at 4.19 Å.", "The formation energy is relative to distorted bcc Eu (antiferromagnetic in r²SCAN+rVV10), solid I₂ and F₂ molecules.", "Its Eu has a moment of about 6 μB, which marks it as trivalent, or nearly so. The real trivalent ion has no moment in its ground state, since its orbital moment, which is left out here, cancels its spin. r²SCAN+rVV10 also puts its one empty majority-spin 4f level at or just above the Fermi level, which closes any real gap or makes it far too narrow.", "A distortion to a lower symmetry strains the crystal by up to 0.3% and shifts atoms by up to 0.04 Å, which is averaged out in the structure that is given. Before that averaging, Eu has 3 F (2 at 2.36 and 1 at 2.39 Å).", "r²SCAN+rVV10 can choose the wrong magnetic order in a metal."]}, "run_times": {"relaxation_and_ground_state": ["Our DFT code, r²SCAN+rVV10 single point, 9 runs (8 atoms, spin-polarised): from 47 s (98 k-points, light settings) to 3.5 min (128 k-points, light settings) on 4 vCPUs (Intel Xeon), summing to 14 min.", "Our DFT code, r²SCAN+rVV10 single point, 3 runs (16 atoms, 64 k-points, spin-polarised, light settings): 39 s to 2.4 min each on 16 vCPUs, summing to 4.0 min.", "Our DFT code, r²SCAN+rVV10 relaxation, 5 runs (8 atoms, spin-polarised): from 56 s to 6.5 min (both of those: 432 k-points, 6 steps) on 16 vCPUs, summing to 17 min.", "Our DFT code, r²SCAN+rVV10 single point, 12 runs (spin-polarised): from 12 s (16 atoms, 64 k-points, light settings) to 63 s (32 atoms, 32 k-points, light settings) on 16 vCPUs, summing to 5.4 min.", "Our DFT code, r²SCAN+rVV10 single point, 2 runs (8 atoms, spin-polarised, light settings): 20 s (98 k-points) and 23 s (128 k-points) on 4 vCPUs (Intel Xeon).", "Our DFT code, r²SCAN+rVV10 relaxation, 2 runs (16 atoms, spin-polarised): 17 s (180 k-points, 2 steps) and 46 s (100 k-points, 5 steps) on 16 vCPUs.", "Our DFT code, r²SCAN+rVV10 single point with band energies, 2 runs (8 atoms, 432 k-points, spin-polarised): 70 s (bands at 4 k-points) and 1.7 min (bands at 187 k-points) on 16 vCPUs (Intel Xeon).", "Our DFT code, r²SCAN+rVV10 single point with density of states (8 atoms, 96 k-points, 768-point k-mesh for the density of states, spin-polarised): 31 s on 16 vCPUs (Intel Xeon).", "Our DFT code, r²SCAN+rVV10+SOC single point with density of states (8 atoms, 96 k-points, 768-point k-mesh for the density of states): 81 s on 16 vCPUs (Intel Xeon).", "Together these used 9.5 vCPU-hours."]}}